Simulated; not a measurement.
{"formula": "Rb2ThF6", "space_group": "P-62m", "property": "point defect", "of": {"defect": "Rb vacancy"}, "method": {"name": "r²SCAN supercell at one k-point, searched from several starting structures in PBEsol, corrected for its size, and set against HSE06's band edges", "program": "VASP 6.6.1, with our DFT code for the band edges and the permittivity, and pydefect 0.10.1 for the correction", "known_error": "This sort of defect wasn't checked systematically, but donors' levels deeper than 0.1 eV were 0.4 eV from measured ones on average, and anion vacancies' 0.6 eV, and localised holes were up to 0.8 eV too deep; formation energies were 0.5 eV off for Schottky and Frenkel pairs, nearly all in halides, and a like calculation of neutral oxygen vacancies was 0.8 eV off."}, "notes": ["Charges from +3 to −1 were calculated, in a supercell of 54 atoms whose images lie 10.3 Å apart. There, at one mean-value k-point, away from Γ, VASP relaxed 14 defect structures with PBEsol, and then, with r²SCAN, the best at each charge that the defect held. A relaxation stops, often at its first step in the second functional, once it is predicted to gain under 4 meV more in the first or 8 meV in the second, and that gain is counted. One that runs out of steps may have up to 50 meV left. The size correction (after Kumagai and Oba) uses a static permittivity of 5.9 to 11.5 by axis.", "The remaining notes are on the crystal's structure and ground state.", "The gap of a halide in r²SCAN is typically 25 to 35% too narrow, by our tests."], "caution": "Some of these results are doubtful; see the notes after them.", "structure": {"cell": {"a": 6.854, "c": 3.837}, "sites": [["Rb", "2c", "1/3", "2/3", 0], ["Th", "1b", 0, 0, 0.5], ["F", "3f", 0.2201, 0, 0], ["F", "3g", 0.6657, 0, 0.5]], "relaxed_in": "r²SCAN", "starting_structure": "a measured one from the Crystallography Open Database"}, "values": {"host_band_gap_eV": 8.72, "stable_charges": [0, -1], "further_charges_may_be_stable": true, "transition_levels": [{"charges": "0/-1", "above_valence_band_eV": 2.41, "below_conduction_band_eV": 6.31, "kind": "hole localised at the defect"}], "formation_energy_with_fermi_level_at_valence_band_top_eV": {"+1": 1.79, "0": 1.07, "-1": 3.48}, "formation_energy_with_fermi_level_in_mid_gap_eV": -0.88, "growth_for_these_energies": {"favours_the_defect": "most", "chemical_potentials_from_elements_at_0_K_eV": {"Rb": -5.03}, "in_equilibrium_with": ["F₂ gas at 1000 K and 1 bar", "solid Rb₇Th₆F₃₁ (structure by analogy)"]}, "opposite_growth": {"chemical_potentials_from_elements_at_0_K_eV": {"Rb": 0.0}, "in_equilibrium_with": ["elemental Rb"], "adds_to_formation_energy_eV": 5.03}, "unpaired_electrons": {"0": 1, "-1": 0}, "capture_of_a_carrier": {"charge_before": 0, "captures": "electron", "zero_phonon_line_eV": 6.32, "relaxation_energy_eV": 2.92, "mean_phonon_energy_meV": 46, "huang_rhys_factor": 64.3, "classical_barrier_to_nonradiative_capture_eV": 0.98, "emission_peak_if_radiative_eV": 3.39, "emission_width_at_300_K_eV": 1.02}}, "ground_state": {"method": "r²SCAN", "program": "our DFT code", "energy_above_hull_meV_per_atom": 0, "magnetic_order": "none"}, "notes_on_the_results": {"notes": ["Aligned by the mean electrostatic potential, HSE06's valence-band top lies 1.05 eV below r²SCAN's, and its conduction-band bottom 0.54 eV above r²SCAN's, whose gap is 7.13 eV with the supercell's settings. These values leave out spin–orbit coupling, which narrows the ground state's gap by 0.04 eV. Unless it is said below, a deep level stays put while those edges move, so its depth changes by that edge's shift.", "At the level (0/−1) the hole is localised on a pair of F that were 2.83 Å apart. Its energy is taken from the orbital that it empties, in the distorted cell with that orbital filled, since r²SCAN would spread it out, and moves with the valence-band top from r²SCAN to HSE06. It isn't known whether the defect can turn positive, since no starting structure put a second hole into the first one's distortion.", "At a charge of −1, its 9 nearest F (at first 2.76 to 2.98 Å away) move about 0.1 Å outwards. At a charge of 0 the defect has the localised hole. It is shared by two F, which close from 2.83 to 1.99 Å and hold 54% and 43% of its orbital.", "At a charge of +1 it or the atoms near it can rearrange, but the best such structure that was found misses being stable by 0.71 eV where it comes nearest: one F atom nearby moves 1.5 Å, and then has 1 F at 1.65 Å, while one other F atom moves 0.9 Å towards the site.", "At a charge of 0 the defect can capture an electron from the conduction-band bottom, which frees 6.32 eV. The atoms then move, by 5.7 amu^½ Å in mass-weighted distance, and give 2.92 eV to phonons, so the emission peaks at 3.39 eV. Of that relaxation, 0.62 eV is the correction for the cell's size, mostly for the ions' polarisation beyond it. The motion and its forces are only those within the cell. By the forces that set off that motion, the phonons' mean energy is 46 meV, and so the Huang–Rhys factor is 64. That makes the band 0.86 eV wide at half its height in the cold, and 1.02 eV at 300 K. The two states' parabolas cross 0.98 eV up, which is the classical barrier to capture without light. Any error in HSE06's gap passes into these energies. Stiff modes rule the phonons' mean energy, so the Huang–Rhys factor is a lower bound. The electron is taken from its band's edge, though by this method it first traps itself in this crystal, by 1.18 eV, which would lower the zero-phonon line by as much. In our tests in GaN, this method's emission peaks were 0.15 to 0.9 eV too low.", "Much of the conduction-band bottom lies on Th, whose 5f levels r²SCAN misplaces, so the defect's levels are less sure than usual.", "By this method a hole also traps itself in the perfect crystal, by 1.81 eV, so no more than the rest of its depth binds it to the defect.", "F₂ is taken as no richer than at 1000 K and 1 bar, and all else is at 0 K. With the Fermi level less than 5.24 eV below the conduction-band bottom its energy is below zero, so it would form until it had pushed the Fermi level back.", "Only the nearest neighbours are listed, so longer bonds may be left out. HSE06 often makes so wide a gap too narrow, by a few tenths of an eV or, in the widest, by over 2 eV, so levels may lie further from one edge or both than is given, and one just inside the true gap may be missed. The edges' error also passes into the formation energies of charged states, and of those with a shallow or localised carrier."]}, "run_times": {"this_property": ["Our DFT code, r²SCAN single point (9 atoms, 96 k-points): 7 s on 4 vCPUs (AMD EPYC).", "Our DFT code, HSE06 single point with band energies (9 atoms, 45 k-points, bands at 3 k-points): 20 s on 16 vCPUs (AMD EPYC).", "Our DFT code, r²SCAN single point with band energies (9 atoms, 200 k-points, bands at 4 k-points): 10 s on 4 vCPUs (AMD EPYC).", "Our DFT code, r²SCAN DFPT Γ-point phonons, permittivity and Born charges with their ground state (9 atoms, 96 k-points, further k-points of its own for the field's response): 19 s on 16 vCPUs (AMD EPYC).", "pydefect, finite-size charge corrections, 21 runs: 1 to 3 s each on 4 vCPUs, summing to 43 s.", "Its runs, timed or not, include those on the perfect crystal, and any on an element, but not those behind its hull of competing phases."]}}